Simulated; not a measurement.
{"formula": "La3PdSi3", "space_group": "Imm2", "property": "magnetic ground state among collinear orders", "method": {"name": "r²SCAN", "program": "dft", "known_error": "On metals with no moment on V to Ni or in an f shell in our tests, it told rightly whether a magnet has a net moment or is an antiferromagnet in 4 of 7, gave moments to 7 of 18 that have no magnetic order, and made weak magnets' moments several times too large. Its competing phases and elements may have used one too. Put on one zero, their energies agreed within 0.13 meV per atom in nine of ten, but about one magnetic run in fifty ended in another state."}, "notes": ["The moments are spins alone, and a site's is that within a sphere whose radius is about 0.4 of its atom's shortest bond.", "A label such as La1 counts that element's sites, in the structure's order.", "The polarisation is averaged over about 0.1 eV."], "caution": "Some of these results are doubtful; see the notes after them.", "values": {"magnetic_order": "ferromagnetic", "kind_of_order_is_decided_in_this_method": false, "net_moment_μB_per_formula_unit": 0.65, "magnetisation_T": 0.044, "site_moments_μB": {"La1": 0.1, "La2": 0.09}, "spin_polarisation_at_fermi_level_percent": 20, "list_of_orders": [{"order": "parallel spins", "energy_meV_per_magnetic_atom": 0}, {"order": "no moments", "energy_meV_per_magnetic_atom": 16.6}]}, "structure": {"cell": {"a": 4.15, "b": 4.41, "c": 18.755}, "sites": [["La", "2a", 0, 0, 0], ["La", "2a", 0, 0, 0.3685], ["La", "2b", 0, 0.5, 0.6837], ["Pd", "2b", 0, 0.5, 0.2483], ["Si", "2a", 0, 0, 0.5466], ["Si", "2a", 0, 0, 0.8225], ["Si", "2b", 0, 0.5, 0.1209]], "relaxed_in": "r²SCAN", "starting_structure": "a calculated one from the Alexandria database"}, "ground_state": {"method": "r²SCAN", "program": "dft", "energy_above_hull_meV_per_atom": 32}, "notes_on_the_results": {"notes": ["By their coarse meshes of k-points, the list's energies can be several meV off.", "The magnetic order is undecided, since a rougher run with opposed spins, which are slight within the atomic spheres, ended near or below parallel spins and wasn't followed up. The values are for the lowest of the other states. DFT often gives a metal weak moments that the real one lacks, so this one's may not be real.", "No state is clearly lower than this one, of those found from seven collinear starts. The list's distances and energies, per magnetic atom, are from rougher runs with fewer k-points, on the structure relaxed from parallel spins. With the two compared states relaxed and with the full k-points, the best other state lies 16.1 meV per magnetic atom higher. One rougher run, whose opposed spins are slight within the atomic spheres, ended 1.6 meV per magnetic atom below parallel spins, and isn't counted among the other states. So parallel spins may lead by less or not at all. The atoms that count as magnetic here are 2/3 of the La."]}}